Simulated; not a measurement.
{"material": "amorphous Al₅₇Si₂₀B₁₆Sr₇ oxide", "family": "silicate glasses and oxynitrides", "design": {"base": "Al", "second": "B", "second_percent": 16, "third": "Si", "third_percent": 20, "fourth": "Sr", "fourth_percent": 7, "nitrogen": 0}, "nominal_atomic_percent": {"Al": 22.22, "B": 6.24, "O": 61.01, "Si": 7.8, "Sr": 2.73}, "method": "The learned potential PET-MAD-S 1.6 cooled 6 melts of about 100 atoms (starting temperature 3700 to 4500 K) at 100 to 120 K/ps, with its pressure corrected to DFT's, to 45% of their starting temperature, and then to 300 K in a few ps. r²SCAN+rVV10 then relaxed each glass's atoms and volume at 0 K. Springs kept the hot anions from pairing. So fast a quench leaves more disorder than a real glass has, and the composition may really crystallise or unmix. VASP then calculated the cells in r²SCAN+rVV10 at one k-point, without spin. A learned potential proposes how the ions follow a strain or a field, and directions in which it slides are pinned. That can leave one cell's modulus a fifth too high. The moduli are Voigt's averages, an upper bound. Neighbours are counted within 1.32 times the cation's usual distance to its three nearest anions, and their means are over the cations. The mean bond length averages each kind of bond's median. The formation energy is from the elements' crystals and molecules, with no correction. The electrons' responses are plain r²SCAN's. The spectrum is of independent electrons on a finer mesh, with the empty bands raised by HSE06's shift. Tauc's line is fitted where α is 30,000 to 200,000 per cm, and no gap is given where it ends well below the cells' lowest transitions. The index is at 633 nm, from ε∞ in a finite field, with that spectrum's dispersion.", "check_against_measurements": {"summary": "Against measurements on dense films and bulk glasses of oxides and oxynitrides, this method's mean error, and its root-mean-square error in a change, were: density 1% low and 5% (45 cases); Young's modulus 18% low and 21% (29 cases); index 1% high and 3% (34 cases); dielectric constant κ 3% low and 37% (76 cases); Tauc gap 13% low and 23% (31 cases, and 1 with no value). Over amorphous materials of all sorts, they were 1% high and 2% for 50 bond lengths, and 1% high and 13% for 53 coordination numbers. No formation energy or thermal conductivity was compared.", "properties": {"density": {"bar": "met", "least_change_taken_as_resolved": "12%"}, "Young's modulus": {"bar": "missed, with an error in a change of 21% (23% among films), against a bar of 11% and 64% for predicting no change", "least_change_taken_as_resolved": "26%"}, "refractive index": {"bar": "missed, with an error in a change of 4.1% among films, against a bar of 3.5% and 19% for predicting no change", "least_change_taken_as_resolved": "7%"}, "dielectric constant κ": {"bar": "missed, with an error in a change of 37% (45% among films), against a bar of 15% and 90% for predicting no change", "least_change_taken_as_resolved": "45%"}, "Tauc gap": {"bar": "missed, with an error in a change of 23%, against a bar of 9% and 39% for predicting no change", "least_change_taken_as_resolved": "26%"}, "mean bond length": {"bar": "missed, with an error in a change of 2.7% among films, against a bar of 2% and 22% for predicting no change", "least_change_taken_as_resolved": "4%"}, "mean coordination number": {"bar": "missed, with an error in a change of 13% (15% among films), against a bar of 10% and 69% for predicting no change", "least_change_taken_as_resolved": "17%"}}}, "density_g_per_cm3": {"mean": 2.889, "standard_error": 0.057, "cells": 6}, "youngs_modulus_gpa": {"mean": 92.382, "standard_error": 4.16, "cells": 6}, "refractive_index": {"mean": 1.616, "standard_error": 0.007, "cells": 4}, "static_dielectric_constant": {"mean": 7.613, "standard_error": 0.283, "cells": 4}, "tauc_gap_ev": {"mean": 6.216, "standard_error": 0.057, "cells": 4}, "mean_coordination": {"mean": 4.292, "standard_error": 0.04, "cells": 6}, "mean_bond_length_angstrom": {"mean": 1.809, "standard_error": 0.014, "cells": 6}, "formation_energy_ev_per_atom": {"mean": -3.064, "standard_error": 0.006, "cells": 6}, "neighbours": {"Al": {"O": {"number": 4.414, "median_distance_angstrom": 1.794}}, "B": {"O": {"number": 3.027, "median_distance_angstrom": 1.375}}, "O": {"Al": {"number": 1.608, "median_distance_angstrom": 1.794}, "B": {"number": 0.307, "median_distance_angstrom": 1.375}, "Si": {"number": 0.515, "median_distance_angstrom": 1.625}, "Sr": {"number": 0.31, "median_distance_angstrom": 2.625}}, "Si": {"O": {"number": 4.0, "median_distance_angstrom": 1.625}}, "Sr": {"O": {"number": 7.062, "median_distance_angstrom": 2.625}}}, "spectrum": {"note": "Near and below the gap it includes the defect states that so fast a quench leaves.", "photon_energy_ev": [5.2, 5.7, 6.2, 6.7, 7.2, 7.7, 8.2, 8.7, 9.2], "epsilon_2": [0.0, 0.001, 0.017, 0.058, 0.179, 0.323, 0.537, 0.823, 1.154]}, "notes_on_the_results": {"remarks": ["HSE06's highest filled and lowest empty levels at Γ, which may be a defect's, lie 5.85, 5.81, 5.67, 6.13 eV apart in the cells. It puts the six levels on each side of the gap 1.16 eV further apart, on average, than r²SCAN does.", "Tauc's line is fitted to the cells' mean r²SCAN spectrum of independent electrons, raised by that much, where α is 30,000 to 200,000 cm⁻¹. α first reaches 10,000 cm⁻¹ at 6.65 eV and 100,000 cm⁻¹ at 8.05 eV.", "The cells' own indices are 1.601, 1.616, 1.611, 1.636, and those cells' mean density is 2.964 g/cm³."]}, "run_times": ["melt and quench on the learned potential PET-MAD-S 1.6 (with VASP's single points, to correct its pressure), 6 runs (97 to 103 atoms): 5,912 to 9,178 s each on 4 vCPUs (AMD EPYC).", "r²SCAN+rVV10 relaxation in VASP, 6 runs (97 to 103 atoms): 288 to 457 s each on 16 vCPUs (AMD EPYC).", "r²SCAN response to a field in VASP, 4 runs (97 to 103 atoms): 968 to 1,192 s each on 16 vCPUs (AMD EPYC).", "r²SCAN+rVV10 force constants in VASP, 4 runs (97 to 103 atoms): 389 to 598 s each on 16 vCPUs (AMD EPYC, Intel Xeon).", "r²SCAN+rVV10 elastic constants in VASP, 6 runs (97 to 103 atoms): 592 to 907 s each on 16 vCPUs (AMD EPYC, Intel Xeon).", "HSE06 levels in VASP, 4 runs (97 to 103 atoms): 109 to 136 s each on 16 vCPUs (AMD EPYC).", "r²SCAN optical spectrum in VASP, 4 runs (97 to 103 atoms): 486 to 820 s each on 16 vCPUs (AMD EPYC)."]}